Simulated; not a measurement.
{"formula": "Ca2MnO3", "space_group": "P-3m1", "property": "refractive index and optical absorption", "method": {"name": "r²SCAN+U by independent particles, moved to HSE06's gap, without excitons, local fields, phonons or spin–orbit coupling", "program": "dft", "known_error": "We have no test on magnets, and in our tests on 54 other crystals with direct gaps over 1.2 eV, it missed the refractive index measured below the gap by 3% on average."}, "notes": ["In a magnet one shift for all transitions is crude, and those within an ion's own shell, which colour many such crystals, are missing. Its magnetic order, with its orbitals, has less symmetry than the given structure, and so adds to any difference between polarisations. Domains, or warmth, would average that part out.", "The onsets share the error of HSE06's gap. We have no test on such salts of divalent manganese, and in our tests on ten ionic halides without moments, to which it gave 4 to 6 eV, HSE06 was 1.1 to 2.6 eV narrower than the measured band gap.", "The remaining notes are on the crystal's structure and ground state.", "In our tests on oxides of divalent Mn or Ni, the gap in r²SCAN with a U was mostly too narrow, by up to 1.8 eV.", "r²SCAN+U can choose the wrong magnetic order, or give one to a crystal that really has none."], "caution": "Some of these results are doubtful; see the notes after them.", "values": {"refractive_index_at_long_wavelengths": 1.9, "electronic_permittivity": 3.6, "refractive_index_at_589_nm": 1.93, "refractive_index_at_589_nm_by_polarisation": {"across c": 1.93, "along c": 1.92}, "birefringence_at_long_wavelengths": 0.01, "birefringence_at_589_nm": 0.012, "abbe_number": 38, "onset_of_direct_absorption_at_1_per_μm_eV": 4.67, "onset_above_band_gap_eV": 0.37, "onset_of_direct_absorption_at_10_per_μm_eV": 5.9, "direct_absorption_at_589_nm_per_μm": 0, "efficiency_of_an_ideal_solar_cell_0.5_μm_thick_by_direct_absorption_percent": 0.0}, "structure": {"cell": {"a": 3.316, "c": 8.039}, "sites": [["Ca", "2d", "1/3", "2/3", 0.3256], ["Mn", "1a", 0, 0, 0], ["O", "1b", 0, 0, 0.5], ["O", "2d", "1/3", "2/3", 0.8456]], "relaxed_in": "r²SCAN+U (U = 1.7 eV on Mn)", "starting_structure": "a calculated one from the Open Quantum Materials Database"}, "ground_state": {"method": "r²SCAN+U", "program": "dft", "energy_above_hull_meV_per_atom": 20, "magnetic_order": "antiferromagnetic"}, "notes_on_the_results": {"notes": ["Every transition is moved up by 0.94 eV, which makes the least direct gap 4.37 eV, as in HSE06. The band gap in HSE06 is 4.30 eV, and without phonons nothing is absorbed between the two.", "The transition across r²SCAN+U's least direct gap is forbidden or nearly so: its Kane energy 2|p|²/m is under 0.01 eV. The first transition at that point whose mean Kane energy is 1 eV or more lies 1.78 eV higher.", "Some polarisation reaches 1 per μm at 4.63 eV, and at 4.73 eV all of them do, a spread of 0.11 eV. By axis, it is first reached at 4.65 eV across c and 4.71 eV along c.", "Up to 11 eV, the mean ε₂, smoothed, has peaks of 3.4 at 6.7 eV, 4.7 at 8.2 eV and 4.4 at 9.4 eV.", "The order of its spins splits polarisations that the given structure makes alike, so the spread of the onsets is unsure, and the birefringence may owe something to that order.", "The remaining notes are on the crystal's structure and ground state.", "In its magnetic order, a distortion shifts atoms by up to 0.02 Å, which is averaged out in the structure that is given."]}, "run_times": {"this_property": ["HSE06 single point with band energies (24 atoms, 24 k-points, bands at 5 k-points, spin-polarised): 57 s on 16 vCPUs (AMD EPYC).", "r²SCAN+U single point with independent-particle optics, 2 runs (24 atoms, 144 k-points, spin-polarised): 40 s (1 k-point for the optics, 97 empty bands) and 31 min (128 empty bands) on 16 vCPUs (AMD EPYC).", "Together these used 8.8 vCPU-hours."]}}